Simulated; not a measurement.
{"formula": "Ag2InGaTe4", "space_group": "I-4", "property": "point defect", "of": {"defect": "Te vacancy"}, "method": {"name": "DD-RSH-CAM supercell at one k-point, with the atoms held where r²SCAN+rVV10 left them after a search in PBEsol, and corrected for its size", "program": "VASP 6.6.1, with our DFT code for the band gap and the permittivities, and pydefect 0.10.1 for the correction", "known_error": "Seven anion vacancies' levels were 0.2 eV from measured ones on average."}, "notes": ["Charges from +2 to −2 were calculated, in a supercell of 48 atoms whose images lie 11.9 Å apart. There, at one mean-value k-point, away from Γ, VASP relaxed 14 defect structures with PBEsol, and then, with r²SCAN+rVV10, the best at each charge that the defect held. A relaxation stops, often at its first step in the second functional, once it is predicted to gain under 4 meV more in the first or 8 meV in the second, and that gain is counted. One that runs out of steps may have up to 50 meV left. The size correction (after Kumagai and Oba) uses a static permittivity of 11.9 to 12.5 by axis.", "Only the nearest neighbours are listed, so longer bonds may be left out.", "The remaining notes are on the crystal's structure and ground state.", "r²SCAN+rVV10 puts Cu's and Ag's filled d levels too high, so such a compound's gap is typically 0.6 to 1.1 eV too narrow, and can close.", "With spin–orbit coupling a gap in r²SCAN+rVV10 is usually too narrow, so it needn't be nearer the real one than the gap without."], "caution": "Some of these results are doubtful; see the notes after them.", "structure": {"cell": {"a": 6.398, "c": 12.418}, "sites": [["Ag", "2a", 0, 0, 0], ["Ag", "2c", 0, 0.5, 0.25], ["In", "2b", 0, 0, 0.5], ["Ga", "2d", 0, 0.5, 0.75], ["Te", "8g", 0.2373, 0.2573, 0.8697]], "relaxed_in": "r²SCAN+rVV10", "starting_structure": "a calculated one from the Materials Project"}, "values": {"host_band_gap_eV": 1.41, "stable_charges": [2, 0, -1, -2], "transition_levels": [{"charges": "+2/0", "above_valence_band_eV": 0.34, "below_conduction_band_eV": 1.07}, {"charges": "0/-1", "above_valence_band_eV": 0.89, "below_conduction_band_eV": 0.52}, {"charges": "-1/-2", "above_valence_band_eV": 1.0, "below_conduction_band_eV": 0.41}]}, "ground_state": {"method": "r²SCAN+rVV10", "program": "our DFT code", "energy_above_hull_meV_per_atom": 2, "magnetic_order": "none"}, "notes_on_the_results": {"notes": ["VASP then ran DD-RSH-CAM on five of the defect's structures and on the perfect cell, with the atoms held. Those are the states that were stable in r²SCAN or might become so, and the hybrid hasn't tested any other charge. The valence-band top is the perfect cell's highest level, moved by r²SCAN's step from its k-point to the true top, and the gap of 1.4 eV is DD-RSH-CAM's by our DFT code. These values leave out spin–orbit coupling, which narrows the ground state's gap by 0.19 eV. DD-RSH-CAM's share of exact exchange falls from 100% at short range to 10% at long range, which is the inverse of the crystal's electronic permittivity, and is half way between at 0.4 Å.", "As the Fermi level rises through the gap, the defect's charge goes from +2 to 0, then −1, then −2. (+2/0) lies 0.34 eV above the valence-band top and 1.07 eV below the conduction-band bottom. It takes more than one electron at once (negative U), and there the charge +1 lies 0.65 eV higher. (0/−1) lies 0.89 eV above the valence-band top and 0.52 eV below the conduction-band bottom. (−1/−2) lies 1.00 eV above the valence-band top and 0.41 eV below the conduction-band bottom.", "Counting from the valence-band top, the study from r²SCAN+rVV10's energies, in HSE06's gap of 1.1 eV, has (+2/0) at 0.16 eV; (0/−1) at 0.49 eV; (−1/−2) at 0.88 eV. That puts (+2/0) 0.98 eV, (0/−1) 0.64 eV and (−1/−2) 0.25 eV below HSE06's conduction-band bottom.", "At a charge of +2, its nearest Ga (at first 2.63 Å away) moves about 0.7 Å outwards, its 2 nearest Ag (at first 2.77 Å away) move about 0.65 Å outwards, and its nearest In (at first 2.80 Å away) moves about 0.8 Å outwards. At a charge of 0, its nearest Ga (at first 2.63 Å away) moves about 0.4 Å inwards, its 2 nearest Ag (at first 2.77 Å away) move about 0.6 Å outwards, and its nearest In (at first 2.80 Å away) moves about 0.8 Å inwards. At a charge of −1, with one unpaired electron and 52% of the atoms' spin on one Ga, two Te and one In, one Ag atom nearby moves 1.6 Å towards the site, and then has 1 Ga at 2.65 Å, 1 Ag at 2.84 Å, 1 In at 2.93 Å and 2 Te at 3.03 to 3.11 Å, while one other Ag atom moves 0.8 Å towards the site. At a charge of −2, one Ag atom nearby moves 1.5 Å towards the site, and then has 1 Ga at 2.58 Å, 1 Ag at 2.88 Å, 1 In at 2.96 Å and 2 Te at 3.04 to 3.10 Å, while one other Ag atom moves 0.8 Å towards the site.", "The charge −1 is stable by only 0.05 eV, which is within this method's error, so it may not be stable at all."]}, "run_times": {"this_property": ["Our DFT code, r²SCAN DFPT permittivity and Born charges with their ground state (8 atoms, 144 k-points, further k-points of its own for the field's response): 73 s on 16 vCPUs (AMD EPYC).", "Our DFT code, RPA@r²SCAN dielectric matrix at one q-point with its ground state (8 atoms, 4 k-points, 1,060 empty bands, 150 eV screening cutoff): 29 s on 16 vCPUs (AMD EPYC).", "Our DFT code, DD-RSH-CAM single point (8 atoms, 75 k-points): 97 s on 16 vCPUs (AMD EPYC).", "Our DFT code, r²SCAN single point, 2 runs (8 atoms): 10 s (36 k-points) and 18 s (144 k-points) on 4 vCPUs (AMD EPYC).", "Our DFT code, r²SCAN single point with band energies, 3 runs (8 atoms): from 9 s (75 k-points, bands at 4 k-points) to 27 s (5×5×5 k-mesh, bands at 80 k-points) on 4 vCPUs (AMD EPYC), summing to 49 s.", "Our DFT code, HSE06 single point, 2 runs (8 atoms, 75 k-points): 35 to 38 s each on 16 vCPUs (AMD EPYC).", "Our DFT code, r²SCAN DFPT Γ-point phonons, permittivity and Born charges with their ground state (8 atoms, 144 k-points, further k-points of its own for the field's response): 1.9 min on 16 vCPUs (AMD EPYC).", "pydefect, finite-size charge corrections, 18 runs: 2 to 3 s each on 4 vCPUs (AMD EPYC), summing to 38 s.", "Its runs, timed or not, include those on the perfect crystal, and the semilocal search for the defect's structures."]}}